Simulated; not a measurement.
{"formula": "InBr3", "space_group": "R-3", "property": "point defect", "of": {"defect": "interstitial H"}, "method": {"name": "r²SCAN+rVV10 supercell at one k-point, searched from several starting structures in PBEsol, corrected for its size, and set against HSE06's band edges", "program": "VASP 6.6.1, with our DFT code for the band edges and the permittivity, and pydefect 0.10.1 for the correction"}, "notes": ["Charges from +1 to −1 were calculated, in a supercell of 48 atoms whose images lie 12.0 Å apart. There, at one mean-value k-point, away from Γ, VASP relaxed eleven defect structures with PBEsol, and then, with r²SCAN+rVV10, the best at each charge that the defect held. A relaxation stops, often at its first step in the second functional, once it is predicted to gain under 4 meV more in the first or 8 meV in the second, and that gain is counted. One that runs out of steps may have up to 50 meV left. The size correction (after Kumagai and Oba) uses a static permittivity of 4.3 to 8.5 by axis.", "The remaining notes are on the crystal's structure and ground state.", "The gap of a halide in r²SCAN+rVV10 is typically 25 to 35% too narrow, by our tests."], "caution": "Some of these results are doubtful; see the notes after them.", "values": {"host_band_gap_eV": 3.81, "stable_charges": null, "transition_levels": [{"charges": "+1/0", "above_valence_band_eV": null, "below_conduction_band_eV": null}, {"charges": "0/-1", "above_valence_band_eV": null, "below_conduction_band_eV": null}], "formation_energy_with_fermi_level_at_valence_band_top_eV": {"+1": -0.58, "0": null, "-1": 5.29}, "formation_energy_with_fermi_level_in_mid_gap_eV": null, "growth_for_these_energies": {"favours_the_defect": "most", "chemical_potentials_from_elements_at_0_K_eV": {"H": -0.71}, "in_equilibrium_with": ["H₂ gas at 1000 K and 1 bar"]}, "unpaired_electrons": {"+1": 0, "0": 1, "-1": 0}}, "structure": {"cell": {"a": 6.721, "c": 18.9}, "sites": [["In", "6c", 0, 0, 0.1662], ["Br", "18f", 0.0011, 0.3467, 0.418]], "relaxed_in": "r²SCAN+rVV10", "starting_structure": "a calculated one from the Open Quantum Materials Database"}, "ground_state": {"method": "r²SCAN+rVV10", "program": "our DFT code", "energy_above_hull_meV_per_atom": 0, "magnetic_order": "none"}, "notes_on_the_results": {"notes": ["Aligned by the mean electrostatic potential, HSE06's valence-band top lies 0.45 eV below r²SCAN+rVV10's, and its conduction-band bottom 0.19 eV above r²SCAN+rVV10's, whose gap is 3.17 eV with the supercell's settings. Unless it is said below, a deep level stays put while those edges move, so its depth changes by that edge's shift.", "The charges' crossing (+1/−1) lies 2.93 eV above the valence-band top.", "At a charge of +1, it has 1 Br at 1.49 Å. At a charge of −1, it has 1 In at 1.68 Å, and one Br atom has moved 0.9 Å away from it. At a charge of 0 the defect has the localised electron. 43% of its orbital is on one In, with 47% in all on five Br nearby. The In's 6 bonds to Br, of 2.66 to 2.82 Å, lengthen by between 0.03 and 0.36 Å. A bond forms between one Br and one H, which close from 2.22 to 1.51 Å.", "The following capture's numbers are only for information, and aren't settled, since the energy of one of its two charges isn't. At a charge of 0 the defect can capture a hole from the valence-band top, which frees 2.71 eV. The atoms then move, by 6.4 amu^½ Å in mass-weighted distance, and give 0.96 eV to phonons, so the emission peaks at 1.75 eV. Of that relaxation, 0.21 eV is the correction for the cell's size, mostly for the ions' polarisation beyond it. The motion and its forces are only those within the cell. By the forces that set off that motion, the phonons' mean energy is 30 meV, and so the Huang–Rhys factor is 32. That makes the band 0.40 eV wide at half its height in the cold, and 0.55 eV at 300 K. The two states' parabolas cross 0.80 eV up, which is the classical barrier to capture without light. Any error in HSE06's gap passes into these energies.", "At a charge of 0 the electron is loosely trapped. In our tests such ones came out up to 1.1 eV deeper than in HSE06, so that charge's energy and levels aren't settled. That charge may be the lowest in mid-gap, so the energy there isn't settled.", "These numbers aren't settled, and are only for information. The charges that came out stable are +1, 0 and −1. With the Fermi level at the valence-band top, the formation energy came out at 2.13 eV at a charge of 0. A localised carrier's energy is from an orbital of the distorted cell without it, and moves with its band edge from r²SCAN to HSE06. Counted from the valence-band top, the runs put the level (+1/0) at 2.71 eV and the level (0/−1) at 3.15 eV. In mid-gap the formation energy came out at 1.32 eV.", "H₂ is taken as no richer than at 1000 K and 1 bar, and all else is at 0 K. Steam and hydrogen's other gaseous compounds are counted only as solids at 0 K, so in a crystal that hydrogen reduces easily the true formation energy is higher. With the Fermi level less than 0.58 eV above the valence-band top its energy is below zero, so it would form until it had pushed the Fermi level back.", "Only the nearest neighbours are listed, so longer bonds may be left out. HSE06 often makes so wide a gap too narrow, by a few tenths of an eV or, in the widest, by over 2 eV, so levels may lie further from one edge or both than is given, and one just inside the true gap may be missed. The edges' error also passes into the formation energies of charged states, and of those with a shallow or localised carrier."], "on_the_method": {"known_error": "This sort of defect wasn't checked systematically, but donors' levels deeper than 0.1 eV were 0.4 eV from measured ones on average, and anion vacancies' 0.6 eV; formation energies were 0.5 eV off for Schottky and Frenkel pairs, nearly all in halides, and a like calculation of neutral oxygen vacancies was 0.8 eV off."}}, "run_times": {"this_property": ["Our DFT code, r²SCAN single point, 2 runs (8 atoms): 6 s (50 k-points) and 9 s (196 k-points) on 4 vCPUs (Intel Xeon).", "Our DFT code, r²SCAN single point with band energies, 4 runs (8 atoms): from 6 s (50 k-points, bands at 18 k-points) to 8 s (50 k-points, bands at 41 k-points) on 4 vCPUs (Intel Xeon), summing to 27 s.", "Our DFT code, HSE06 single point with band energies (8 atoms, 25 k-points, bands at 5 k-points): 52 s on 16 vCPUs (Intel Xeon).", "Our DFT code, r²SCAN DFPT Γ-point phonons, permittivity and Born charges with their ground state (8 atoms, 50 k-points, further k-points of its own for the field's response): 34 s on 16 vCPUs (Intel Xeon).", "pydefect, finite-size charge corrections, 19 runs: 1 to 5 s each on 4 vCPUs, summing to 43 s.", "Its runs, timed or not, include those on the perfect crystal, and any on an element, but not those behind its hull of competing phases."]}}